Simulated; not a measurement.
{"formula": "NaAsTe2", "space_group": "C2", "property": "spin–orbit splittings at the band edges", "method": {"name": "r²SCAN with spin–orbit coupling", "program": "dft", "known_error": "In our tests on 11 semiconductors with no atom heavier than tellurium, r²SCAN's split-off energies were typically 5% under the measured ones (in Carrier and Wei, arXiv:cond-mat/0403409), while its gaps are usually too narrow, and its spin splittings have had only one test against measurement (Sakano et al., arXiv:1205.3005)."}, "notes": ["The bands, and so the gap, were made self-consistent with spin–orbit coupling, with no atom moved.", "Coordinates of k are in the reciprocal axes of the conventional cell.", "The remaining notes are on the crystal's structure and ground state.", "Without spin–orbit coupling, a narrow gap in r²SCAN+rVV10 of a compound of Sb, Te, Hg or Tl can be too wide as well as too narrow.", "With spin–orbit coupling a gap in r²SCAN+rVV10 is usually too narrow, so it needn't be nearer the real one than the gap without."], "values": {"r²SCAN_gap_without_the_coupling_eV": 0.68, "r²SCAN_gap_with_the_coupling_eV": 0.54, "valence_top_at": "near k = (0.4, 0, 0.03)", "conduction_bottom_at": "near k = (0.95, 0.43, −0.5)", "valence_spin_splitting_meV": 140, "conduction_spin_splitting_meV": 22}, "structure": {"cell": {"a": 13.513, "b": 6.054, "c": 6.326, "beta": 111.69}, "sites": [["Na", "4c", 0.1381, 0, 0.3878], ["As", "4c", 0.1415, 0.4816, 0.9542], ["Te", "4c", 0.1053, 0.5, 0.3316], ["Te", "4c", 0.1377, 0.044, 0.8856]], "relaxed_in": "r²SCAN+rVV10", "starting_structure": "a calculated one from the Alexandria database"}, "ground_state": {"method": "r²SCAN+rVV10", "program": "dft", "energy_above_hull_meV_per_atom": 26, "magnetic_order": "none"}, "notes_on_the_results": {"notes": ["Without the coupling, neither edge is a threefold level that lies clear of the other bands, so no split-off energy is given.", "Spins at the valence edge: the band's two branches lie 145 meV apart, with their spins along [0 0 1]. The edge is a valley away from the k-points at which time reversal makes them meet, so it has no linear coefficient. Of such points the band comes nearest to the edge at the zone-boundary point k = (0.5, 0.5, −0.5), 188 meV lower, near which its branches part by 2αk, with α of 0.59 eV Å roughly along [1 0 3], 0.18 roughly along [1 −3 0], and 0.08 at right angles to both.", "Spins at the conduction edge: the band's two branches lie 22 meV apart. The edge is a valley away from the k-points at which time reversal makes them meet, so it has no linear coefficient. Of such points the band comes nearest to the edge at the zone-boundary point k = (0.5, 0.5, −0.5), 167 meV higher, near which its branches part by 2αk, with α of 0.44 eV Å roughly along [0 1 0], 0.12 roughly along [3 1 3], and next to nothing at right angles to both."]}, "run_times": {"this_property": ["r²SCAN single point, 2 runs (8 atoms): 7 s (48 k-points) and 22 s (180 k-points) on 4 vCPUs.", "r²SCAN single point with band energies, 3 runs (8 atoms, 96 k-points): from 17 s (bands at 56 k-points) to 35 s (bands at 33 k-points) on 4 vCPUs, summing to 76 s.", "r²SCAN+SOC single point with band energies (8 atoms, 60 k-points, with a search for the band edges over many further k-points): 21 s on 16 vCPUs (AMD EPYC).", "Together these used 13 vCPU-minutes."]}}